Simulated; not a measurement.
{"formula": "Bi12NiO20", "space_group": "C2", "property": "band gap and magnetic moments under pressure", "method": {"name": "r²SCAN+U (U = 2.4 eV on Ni), from cells of slightly less and more volume with the shape and atoms relaxed, at 0 K", "program": "dft", "known_error": "In our tests of r²SCAN on nine mostly stiff crystals without moments, the gap's dE/d ln V was on average 1.0 eV from the measured one and its dE/dP 7 meV per GPa, though a soft crystal's error per GPa can be many times that, and those tests say nothing of a magnet's slopes."}, "notes": ["The remaining notes are on the crystal's structure and ground state.", "The ground state's band edges weren't searched for again with spin–orbit coupling, so its gap with that may be too wide. The ground state's two gaps alone don't show whether spin–orbit coupling has inverted the bands.", "In our tests on oxides, the gap in r²SCAN with a U missed measured ones by 0.5 eV on average, and was about as often too wide as too narrow.", "r²SCAN+U can choose the wrong magnetic order, or give one to a crystal that really has none."], "caution": "Some of these results are doubtful; see the notes after them.", "values": {"gap_slope_with_pressure_meV_per_GPa": null, "gap_slope_with_log_volume_eV": null, "least_direct_gap_slope_with_log_volume_eV": null, "log_moment_slope_with_log_volume": 0.06, "hydrostatic_bulk_modulus_GPa": 49.3}, "structure": {"cell": {"a": 14.282, "b": 10.22, "c": 10.158, "beta": 134.62}, "sites": [["Bi", "4c", 0.0104, 0, 0.8365], ["Bi", "4c", 0.0189, 0.3633, 0.1971], ["Bi", "4c", 0.1706, 0.6741, 0.4876], ["Bi", "4c", 0.1824, 0.0138, 0.6674], ["Bi", "4c", 0.1819, 0.7061, 0.865], ["Bi", "4c", 0.1832, 0.368, 0.6988], ["Ni", "2a", 0, 0.6914, 0], ["O", "4c", 0.0114, 0.4369, 0.6442], ["O", "4c", 0.0141, 0.9421, 0.3821], ["O", "4c", 0.0966, 0.7984, 0.208], ["O", "4c", 0.1148, 0.5979, 0.0163], ["O", "4c", 0.1274, 0.1827, 0.8802], ["O", "4c", 0.1387, 0.2063, 0.3913], ["O", "4c", 0.1944, 0.8885, 0.9982], ["O", "4c", 0.1949, 0.4978, 0.3896], ["O", "4c", 0.2494, 0.3245, 0.2374], ["O", "4c", 0.2486, 0.5584, 0.7356]], "relaxed_in": "r²SCAN+U (U = 2.4 eV on Ni)", "starting_structure": "a calculated one from the Alexandria database"}, "ground_state": {"method": "r²SCAN+U", "program": "dft", "energy_above_hull_meV_per_atom": 45, "band_gap_eV": 0.07, "band_gap_with_spin_orbit_eV": 0.1, "magnetic_order": "ferromagnetic"}, "notes_on_the_results": {"notes": ["With 1% less and more volume (steps of 0.01 in ln V), and the shape and atoms relaxed, in the same magnetic order, the pressure changes by +0.51 and −0.47 GPa, which is a bulk modulus of 49.3 GPa. Each 1% of volume changes a by 0.21%, b by 0.37% and c by 0.28%, and the angles too.", "The r²SCAN+U gap falls under 0.05 eV, which counts as none, when squeezed, so no slope is given. From the squeezed cell to the stretched one, the conduction bands begin 0.020, 0.065 and 0.110 eV above the top of the valence bands.", "The integral of the spin density's size, which is 0.13 μB per atom, changes by −0.06% when squeezed and by +0.05% when stretched, so d ln m/d ln V is 0.06. The net moment doesn't change.", "Its elastic constants didn't settle whether the structure is mechanically stable, and these results are for it with its symmetry kept.", "Spin–orbit coupling may invert the bands, and these values, which leave it out, could then be far off.", "The remaining notes are on the crystal's structure and ground state.", "The crystal's relaxation began in space group I23 with 33 atoms in the primitive cell, and didn't keep that symmetry."]}, "run_times": {"this_property": ["r²SCAN+U relaxation in a fixed cell, 7 runs (66 atoms, 96 k-points, spin-polarised): from 7.9 min (4 steps) to 16 min (8 steps) on 32 vCPUs (AMD EPYC), summing to 87 min.", "r²SCAN+U single point, 3 runs (33 atoms, spin-polarised): from 69 s (72 k-points) to 2.6 min (192 k-points) on 16 vCPUs (AMD EPYC), summing to 6.3 min.", "r²SCAN+U single point with band energies, 3 runs (33 atoms, spin-polarised): from 2.1 min (72 k-points, bands at 70 k-points) to 5.6 min (192 k-points, bands at 151 k-points) on 16 vCPUs (AMD EPYC), summing to 13 min.", "Together these used 52 vCPU-hours."]}}